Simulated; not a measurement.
{"series": "Capture at the (+1/0) level of Ni_i in silicon, alone and with a neighbouring defect", "what_changes": "the neighbour", "about": "These values are gathered from the members' own records, and the series may have further members that aren't given here. A pair of members is compared in the methods that have both. The methods disagree on it if two put it in opposite orders, each by more than any stated margin, and it's otherwise too close to tell if one is within that margin. Signs are counted likewise. A percentage is null where the mean size is within the margin. Agreement between methods doesn't show that they're right.", "quantities": [{"quantity": "the level above the valence band, in eV", "methods_and_checks": ["DFT, in supercells of 120 to 224 sites, with the screened hybrid HSE06, r²SCAN with 1/ε∞ of exact exchange (DD-r²SCAN), the middle-range hybrid HISS and plain r²SCAN. Each has its own band edges and its own curves, along the line between the two charges' minima. A small v is a vacancy. HSE06's levels passed their lab check, missing 55 measured ones, mostly in Si, Ge and GaN, by 0.13 eV on average (10% of the gap), while HISS's and r²SCAN's failed it. HSE06's differences within a host missed by 0.14 eV, nearly their own mean size, its only three in oxides were about 0.4 eV too shallow, and no gate oxide or silicon nitride was checked."], "members": [{"member": "N_Si–Ni_i", "note": "Its own record has further notes.", "HSE06": 0.39, "DD-r²SCAN": 0.37, "HISS": 0.51}, {"member": "S_Si–Ni_i", "note": "Its own record has further notes. In S_Si–Ni_i(+1), S has left its site. In S_Si–Ni_i(0), S has left its site.", "HSE06": 0.51, "DD-r²SCAN": 0.46, "HISS": 0.78, "r²SCAN": 0.23}, {"member": "As_Si–Ni_i", "note": "Its own record has further notes.", "HSE06": 1.11, "DD-r²SCAN": 1.05, "HISS": 1.4, "r²SCAN": 0.74}, {"member": "Se_Si–Ni_i", "note": "Its own record has further notes.", "HSE06": 0.8, "DD-r²SCAN": 0.75, "HISS": 1.08, "r²SCAN": 0.47}, {"member": "In_Si–Ni_i", "note": "Its own record has further notes.", "HSE06": 0.11, "DD-r²SCAN": 0.15, "r²SCAN": 0.05}, {"member": "Sn_Si–Ni_i", "note": "Its own record has further notes. It's outside the gap in r²SCAN.", "HSE06": 0.16, "DD-r²SCAN": 0.1, "HISS": 0.4, "r²SCAN": -0.06}, {"member": "Bi_Si–Ni_i", "note": "Its own record has further notes.", "HSE06": 1.05, "DD-r²SCAN": 0.99, "HISS": 1.35, "r²SCAN": 0.69}]}, {"quantity": "the mean of the two charges' relaxation energies, in eV", "methods_and_checks": ["DFT, in supercells of 120 to 224 sites, with the screened hybrid HSE06, r²SCAN with 1/ε∞ of exact exchange (DD-r²SCAN), the middle-range hybrid HISS and plain r²SCAN. Each has its own band edges and its own curves, along the line between the two charges' minima. A small v is a vacancy. These missed their lab check: 20 in HSE06, mostly in GaN, were too large by 0.17 eV on average (53% of their mean), as an offset and not a factor, though changes within a host were good to 28%."], "members": [{"member": "N_Si–Ni_i", "note": "Its own record has further notes.", "HSE06": 0.29, "DD-r²SCAN": 0.24, "HISS": 0.39, "r²SCAN": 0.17}, {"member": "S_Si–Ni_i", "note": "Its own record has further notes. In S_Si–Ni_i(+1), S has left its site. In S_Si–Ni_i(0), S has left its site.", "HSE06": 0.21, "HISS": 0.27, "r²SCAN": 0.17}, {"member": "As_Si–Ni_i", "note": "Its own record has further notes."}, {"member": "Se_Si–Ni_i", "note": "Its own record has further notes.", "HSE06": 0.05, "DD-r²SCAN": 0.05, "HISS": 0.06, "r²SCAN": 0.03}, {"member": "In_Si–Ni_i", "note": "Its own record has further notes.", "HSE06": 0.11, "DD-r²SCAN": 0.08, "HISS": 0.16, "r²SCAN": 0.05}, {"member": "Sn_Si–Ni_i", "note": "Its own record has further notes.", "HSE06": 0.09, "DD-r²SCAN": 0.08, "HISS": 0.11, "r²SCAN": 0.04}, {"member": "Bi_Si–Ni_i", "note": "Its own record has further notes.", "HSE06": 0.02, "DD-r²SCAN": 0.02, "HISS": 0.02, "r²SCAN": 0.02}]}, {"quantity": "the classical barrier to capturing an electron, in eV, where the level is in the gap and the curves give one under 2.5", "methods_and_checks": ["DFT, in supercells of 120 to 224 sites, with the screened hybrid HSE06, r²SCAN with 1/ε∞ of exact exchange (DD-r²SCAN), the middle-range hybrid HISS and plain r²SCAN. Each has its own band edges and its own curves, along the line between the two charges' minima. A small v is a vacancy. These missed their lab check: half of 16 in HSE06 were 0.12 to 2.3 eV where the measured activation energy is under 0.09, so a high one doesn't show that the real capture is slow."], "members": [{"member": "N_Si–Ni_i", "note": "Its own record has further notes. HSE06's is 0.5 to 2.3, by where the extension begins."}, {"member": "S_Si–Ni_i", "note": "Its own record has further notes. In S_Si–Ni_i(+1), S has left its site. In S_Si–Ni_i(0), S has left its site. HSE06's is 0.2 to 0.3, by where the extension begins. HISS's rests on an extended curve."}, {"member": "As_Si–Ni_i", "note": "Its own record has further notes. HSE06's, HISS's and r²SCAN's rest on an extended curve.", "HISS": 0.0, "r²SCAN": 0.02}, {"member": "Se_Si–Ni_i", "note": "Its own record has further notes. HSE06's is over 2.5."}, {"member": "In_Si–Ni_i", "note": "Its own record has further notes. HSE06's is over 2.5."}, {"member": "Sn_Si–Ni_i", "note": "Its own record has further notes. HSE06's is over 2.5."}, {"member": "Bi_Si–Ni_i", "note": "Its own record has further notes.", "HISS": 0.07}]}, {"quantity": "the classical barrier to capturing a hole, in eV, where the level is in the gap and the curves give one under 2.5", "methods_and_checks": ["DFT, in supercells of 120 to 224 sites, with the screened hybrid HSE06, r²SCAN with 1/ε∞ of exact exchange (DD-r²SCAN), the middle-range hybrid HISS and plain r²SCAN. Each has its own band edges and its own curves, along the line between the two charges' minima. A small v is a vacancy. These missed their lab check: half of 16 in HSE06 were 0.12 to 2.3 eV where the measured activation energy is under 0.09, so a high one doesn't show that the real capture is slow."], "members": [{"member": "N_Si–Ni_i", "note": "Its own record has further notes. DD-r²SCAN's rests on an extended curve.", "HSE06": 0.0, "HISS": 0.0, "r²SCAN": 0.0}, {"member": "S_Si–Ni_i", "note": "Its own record has further notes. In S_Si–Ni_i(+1), S has left its site. In S_Si–Ni_i(0), S has left its site. HSE06's, DD-r²SCAN's, HISS's and r²SCAN's rest on an extended curve."}, {"member": "As_Si–Ni_i", "note": "Its own record has further notes. HSE06's is over 2.5."}, {"member": "Se_Si–Ni_i", "note": "Its own record has further notes. HSE06's is over 2.5."}, {"member": "In_Si–Ni_i", "note": "Its own record has further notes.", "HSE06": 0.0, "DD-r²SCAN": 0.02, "HISS": 0.0, "r²SCAN": 0.0}, {"member": "Sn_Si–Ni_i", "note": "Its own record has further notes. HSE06's and DD-r²SCAN's rest on an extended curve.", "DD-r²SCAN": 0.0}, {"member": "Bi_Si–Ni_i", "note": "Its own record has further notes. HSE06's is over 2.5. r²SCAN's rests on an extended curve."}]}]}